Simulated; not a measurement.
{"formula": "La2OsAgC", "space_group": "P4/mmm", "property": "orbital make-up of the electronic states", "method": {"name": "r²SCAN, with Löwdin's projections of the states", "program": "our DFT code", "known_error": "In our tests on 61 crystals, our DFT code and VASP agreed within 0.05 eV on a centre and 1 point on a share nine times in ten, but another choice of orbitals often changes a share by 10 to 60% of itself, and typically moves a centre by 0.1 eV, or by 0.3 for an early metal's d and 0.7 for a metal's p."}, "notes": ["Our DFT code projects the states on free atoms' orbitals, made orthogonal by Löwdin's method, and our own script averages over energy, so counts and shares are approximate.", "A shell's centre is the mean energy of the middle 80% of its filled states, over all its element's atoms, and its marks are the means around their 10% and 90% points. Its count includes its share of the bonds, so a formally empty shell has one too.", "Energies are from the Fermi level, and states are counted down to −12 eV, or −17 for La 5d and C 2p. A shell may have gaps between its marks, so its centre is a mean and needn't be a level. Weight in a distant band can pull a mark far out, and the centre too.", "Densities of states are of both spins, and are converged to about 5%, except beside narrow peaks and in dips. Those at the Fermi level are averaged over about 0.1 eV, so beside a steep edge they take in its tail.", "The rest of the states lies in shells that aren't named, such as most elements' outer s, or in no orbital, as between the atoms. Most metals' empty p shells aren't projected on, so their neighbours' counts and shares take in part of that weight.", "The d shell of La is wide enough to take in part of the neighbours' states, so its weight in the filled states and at the Fermi level can be too high.", "The f shell of La is empty in the free atom, so its count is mixed in from other states, and its weight in the filled states and at the Fermi level depends much on the projection.", "These states are calculated without spin–orbit coupling, which would split Os 5d."], "values": {"filled_shells": {"La 5d": {"electrons_per_atom": 2.1, "centre_eV": -2.22, "lower_mark_eV": -6.2, "upper_mark_eV": -0.3}, "La 4f": {"electrons_per_atom": 0.2, "centre_eV": -1.83, "lower_mark_eV": -5.0, "upper_mark_eV": -0.3}, "Os 5d": {"electrons_per_atom": 6.8, "centre_eV": -2.23, "lower_mark_eV": -5.2, "upper_mark_eV": -0.9}, "Ag 4d": {"electrons_per_atom": 9.8, "centre_eV": -4.93, "lower_mark_eV": -5.1, "upper_mark_eV": -4.7}, "C 2p": {"electrons_per_atom": 3.2, "centre_eV": -3.29, "lower_mark_eV": -5.8, "upper_mark_eV": -0.9}}, "states_at_the_fermi_level_per_eV_per_atom": 0.48, "mean_states_per_eV_per_atom_in_ranges_from_the_fermi_level": {"−1.5 to 0 eV": 0.74, "−0.3 to 0 eV": 0.5, "0 to 0.3 eV": 0.45, "0 to 1.5 eV": 0.59}, "shares_at_the_fermi_level_percent": {"La 5d": 48, "Os 5d": 21, "La 4f": 5, "C 2p": 5, "Ag 4d": 2, "the rest": 18}, "states_at_the_fermi_level_per_eV_per_atom_of_its_element": {"La 5d": 0.58, "La 4f": 0.063, "Os 5d": 0.5, "Ag 4d": 0.049, "C 2p": 0.12}}, "structure": {"cell": {"a": 5.368, "c": 3.9}, "sites": [["La", "2e", 0, 0.5, 0.5], ["Os", "1a", 0, 0, 0], ["Ag", "1c", 0.5, 0.5, 0], ["C", "1b", 0, 0, 0.5]], "relaxed_in": "r²SCAN", "starting_structure": "a calculated one from the Open Quantum Materials Database"}, "ground_state": {"method": "r²SCAN", "program": "our DFT code", "energy_above_hull_meV_per_atom": 1, "magnetic_order": "none"}, "notes_on_the_results": {"notes": ["Within 1.5 eV of the Fermi level the density of states, per eV and atom and averaged over about 0.1 eV, is highest (1.51) at −1.40 eV. It stays above half of that from −1.83 to −1.12 eV, which reaches beyond those 1.5 eV. Within 1.5 eV of the Fermi level it is lowest (0.39) at +0.45 eV."]}, "run_times": {"this_property": ["Our DFT code, r²SCAN single point with density of states (5 atoms, 441 k-points, 2,448-point k-mesh for the density of states): 14 s on 4 vCPUs (AMD EPYC)."]}}